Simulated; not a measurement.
{"material": "amorphous Al₄₅Mg₂₉Hf₁₄Si₁₂ oxide", "family": "amorphous high-κ oxides", "design": {"base": "Al", "second": "Hf", "second_percent": 14, "third": "Si", "third_percent": 12, "fourth": "Mg", "fourth_percent": 29, "nitrogen": 0}, "nominal_atomic_percent": {"Al": 18.11, "Hf": 5.63, "Mg": 11.67, "O": 59.76, "Si": 4.83}, "method": "The learned potential PET-MAD-S 1.6 cooled 6 melts of about 100 atoms (starting temperature 3400 to 3700 K) at 74 to 81 K/ps, with its pressure corrected to DFT's, to 45% of their starting temperature, and then to 300 K in a few ps. r²SCAN+rVV10 then relaxed each glass's atoms and volume at 0 K. Springs kept the hot anions from pairing. So fast a quench leaves more disorder than a real glass has, and the composition may really crystallise or unmix. VASP then calculated the cells in r²SCAN+rVV10 at one k-point, without spin. A cell counts as relaxed if no force is over 0.15 eV/Å. A learned potential proposes how the ions follow a strain or a field, and directions in which it slides are pinned. That can leave one cell's modulus a fifth too high. The moduli are Voigt's averages, an upper bound. Neighbours are counted within 1.32 times the cation's usual distance to its three nearest anions, and their means are over the cations. The mean bond length averages each kind of bond's median. The formation energy is from the elements' crystals and molecules, whose runs had their own cutoff and k-meshes, with no correction. The electrons' responses are plain r²SCAN's. The spectrum is of independent electrons on a finer mesh, with the empty bands raised by HSE06's shift. Tauc's line is fitted where α is 30,000 to 200,000 per cm, and no gap is given where it ends well below the cells' lowest transitions. The index is at 633 nm, from ε∞ in a finite field, with that spectrum's dispersion.", "check_against_measurements": {"summary": "Against measurements on dense films and bulk glasses of oxides and oxynitrides, this method's mean error, and its root-mean-square error in a change, were: density 1% low and 5% (45 cases); Young's modulus 18% low and 21% (29 cases); index 1% high and 3% (34 cases); dielectric constant κ 3% low and 37% (76 cases); Tauc gap 13% low and 23% (31 cases, and 1 with no value). Over amorphous materials of all sorts, they were 1% high and 2% for 50 bond lengths, and 1% high and 13% for 53 coordination numbers. No formation energy or thermal conductivity was compared.", "properties": {"density": {"bar": "met", "least_change_taken_as_resolved": "12%"}, "Young's modulus": {"bar": "missed, with an error in a change of 21% (23% among films), against a bar of 11% and 64% for predicting no change", "least_change_taken_as_resolved": "26%"}, "refractive index": {"bar": "missed, with an error in a change of 4.1% among films, against a bar of 3.5% and 19% for predicting no change", "least_change_taken_as_resolved": "7%"}, "dielectric constant κ": {"bar": "missed, with an error in a change of 37% (45% among films), against a bar of 15% and 90% for predicting no change", "least_change_taken_as_resolved": "57%"}, "Tauc gap": {"bar": "missed, with an error in a change of 23%, against a bar of 9% and 39% for predicting no change", "least_change_taken_as_resolved": "26%"}, "mean bond length": {"bar": "missed, with an error in a change of 2.7% among films, against a bar of 2% and 22% for predicting no change", "least_change_taken_as_resolved": "4%"}, "mean coordination number": {"bar": "missed, with an error in a change of 13% (15% among films), against a bar of 10% and 69% for predicting no change", "least_change_taken_as_resolved": "17%"}}}, "density_g_per_cm3": {"mean": 4.163, "standard_error": 0.068, "cells": 6}, "youngs_modulus_gpa": {"mean": 132.267, "standard_error": 2.807, "cells": 6}, "refractive_index": {"mean": 1.718, "standard_error": 0.008, "cells": 4}, "static_dielectric_constant": {"mean": 9.468, "standard_error": 0.306, "cells": 4}, "tauc_gap_ev": {"mean": 5.846, "standard_error": 0.058, "cells": 4}, "mean_coordination": {"mean": 4.78, "standard_error": 0.054, "cells": 6}, "mean_bond_length_angstrom": {"mean": 1.905, "standard_error": 0.005, "cells": 6}, "formation_energy_ev_per_atom": {"mean": -3.205, "standard_error": 0.004, "cells": 6}, "reuss_lower_bound_on_youngs_modulus_gpa": 123.756, "neighbours": {"Al": {"O": {"number": 4.472, "median_distance_angstrom": 1.795}}, "Hf": {"O": {"number": 6.118, "median_distance_angstrom": 2.102}}, "Mg": {"O": {"number": 4.914, "median_distance_angstrom": 2.033}}, "O": {"Al": {"number": 1.349, "median_distance_angstrom": 1.795}, "Hf": {"number": 0.581, "median_distance_angstrom": 2.102}, "Mg": {"number": 0.961, "median_distance_angstrom": 2.033}, "Si": {"number": 0.327, "median_distance_angstrom": 1.634}}, "Si": {"O": {"number": 4.034, "median_distance_angstrom": 1.634}}}, "spectrum": {"note": "Near and below the gap it includes the defect states that so fast a quench leaves.", "photon_energy_ev": [4.8, 5.3, 5.8, 6.3, 6.8, 7.3, 7.8, 8.3, 8.8], "epsilon_2": [0.001, 0.006, 0.032, 0.128, 0.385, 0.858, 1.443, 1.88, 2.126]}, "notes_on_the_results": {"remarks": ["HSE06's highest filled and lowest empty levels at Γ, which may be a defect's, lie 4.84, 5.33, 5.26, 5.44 eV apart in the cells. It puts the six levels on each side of the gap 1.18 eV further apart, on average, than r²SCAN does.", "Tauc's line is fitted to the cells' mean r²SCAN spectrum of independent electrons, raised by that much, where α is 30,000 to 200,000 cm⁻¹. α first reaches 10,000 cm⁻¹ at 6.00 eV and 100,000 cm⁻¹ at 7.10 eV.", "The cells' own indices are 1.718, 1.698, 1.718, 1.738, and those cells' mean density is 4.157 g/cm³."]}, "run_times": ["melt and quench on the learned potential PET-MAD-S 1.6 (with VASP's single points, to correct its pressure), 6 runs (97 to 102 atoms): 6,271 to 9,465 s each on 4 vCPUs (AMD EPYC).", "r²SCAN+rVV10 relaxation in VASP, 6 runs (97 to 102 atoms): 252 to 492 s each on 16 vCPUs (AMD EPYC, Intel Xeon).", "r²SCAN response to a field in VASP, 4 runs (97 to 102 atoms): 477 to 1,339 s each on 16 vCPUs (AMD EPYC, Intel Xeon).", "r²SCAN+rVV10 force constants in VASP, 4 runs (97 to 102 atoms): 557 to 876 s each on 16 vCPUs (AMD EPYC).", "r²SCAN+rVV10 elastic constants in VASP, 6 runs (97 to 102 atoms): 644 to 1,357 s each on 16 vCPUs (AMD EPYC, Intel Xeon).", "HSE06 levels in VASP, 4 runs (97 to 102 atoms): 94 to 210 s each on 16 vCPUs (AMD EPYC, Intel Xeon).", "r²SCAN optical spectrum in VASP, 4 runs (97 to 102 atoms): 314 to 1,259 s each on 16 vCPUs (AMD EPYC, Intel Xeon)."]}